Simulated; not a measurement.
{"title": "Co-reactant's ligand exchange, on β-Si₃N₄(0001) with 6.0 NH₂ and 6.0 NH per nm²: first AlMe₂(OiPr) monomer binds at N–H and loses Me as CH₄; and in this step N₂H₄ replaces the grafted group's Me with NHNH₂, releasing CH₄", "sort": "co-reactant's ligand exchange", "process": "Steps of this sort occur in a co-reactant's half-cycle of atomic layer deposition. These molecules and this surface are one of many combinations that were calculated for comparison, and need not be a working process.", "equation": "N–AlMe(OiPr)* + N₂H₄ → N–Al(OiPr)(NHNH₂)* + CH₄", "notation": "A star marks what is bound to the surface. The atoms before a grafted atom count the surface's hydrogens that its ligands have taken, and it may be bonded to more. Me is methyl and OiPr is isopropoxo.", "surface": "β-Si₃N₄(0001) with 6.0 NH₂ and 6.0 NH per nm², carrying the product of N–H* + AlMe₂(OiPr) → N–AlMe(OiPr)* + CH₄. Its Al atom is bonded to one N and two NH₂ of the face's own", "molecules": ["AlMe₂(OiPr), isopropoxodimethylaluminium (DMAI)", "N₂H₄, hydrazine", "CH₄, methane"], "series": [{"series": "on several surfaces: first AlMe₂(OiPr) monomer binds at X–H and loses Me as CH₄; and in this step N₂H₄ replaces the grafted group's Me with NHNH₂, releasing CH₄", "what_changes": "the surface", "here": "β-Si₃N₄(0001) with 6.0 NH₂ and 6.0 NH per nm²"}, {"series": "on β-Si₃N₄(0001) with 6.0 NH₂ and 6.0 NH per nm²: first a precursor of Al binds at N–H and loses Me as CH₄; and in this step N₂H₄ replaces the grafted group's Me with NHNH₂, releasing CH₄", "what_changes": "the rest of the precursor", "here": "AlMe₂(OiPr) monomer"}, {"series": "on β-Si₃N₄(0001) with 6.0 NH₂ and 6.0 NH per nm²: first AlMe₂(OiPr) monomer binds at N–H and loses Me as CH₄; and in this step HY replaces the grafted group's Me with Y, releasing CH₄", "what_changes": "the molecule HY", "here": "N₂H₄"}], "method": {"slab": "The slab was cut from the bulk crystal, with five atomic planes. Its lowest layers are held at the bulk's places, and their cut bonds are capped with H. Its top was annealed with the learned potential PET-MAD-S 1.6, and r²SCAN+rVV10 then chose among several forms. The cell has r²SCAN+rVV10's own lattice constants. The crystal's own narrow channels run straight through the slab, to its held back. For this record DFT relaxed all but the 60 held atoms of the slab's 174 (AlSi₄₅C₄H₅₄N₆₉O), in a periodic cell of 13.16 by 13.16 Å at 120° (1.50 nm²) that is 25 Å high. Any DFT that went into making the slab beforehand, as for its lattice constants, was done in our DFT code, another plane-wave PAW code.", "dft": "Plane-wave PAW DFT in VASP 6.6.1, with a cutoff of 500 eV, the Γ point alone, Gaussian smearing of 0.01 eV and a dipole correction. Each gas is one molecule in a box, at the same cutoff. The PAW datasets are VASP's Al, C_GW_new, H_GW, N_GW_new, O_GW_new and Si, whose projectors are applied in real space on slabs. Structures were converged on r²SCAN+rVV10's own forces, to 0.03 eV/Å unless a doubt says otherwise, by our optimiser, in which a learned potential only chooses the next point. Each energy is then a single point from a fresh start, with its total moment held at a whole number. Where a closed shell on a slab had orbitals that polarise easily, or a narrow gap, a start with opposed moments was tried too, and a triplet if that won, if the gap was narrow or, in r²SCAN+rVV10, if one atom had filled and empty levels close together. A molecule with a small gap was tried at other total moments. Other methods began from r²SCAN+rVV10's moments, and on a slab kept an open shell's total. The lowest state is given, and that search can miss a lower one. The values in HSE06-D3(BJ), rev-vdW-DF2 and RPBE are such single points on r²SCAN+rVV10's structures, and not those methods' own minima or saddles. RPBE has no dispersion term, so can put a state that dispersion binds, as it does a large adsorbed molecule, far too high. Short launches in RPBE start each run, seed its spins, and print the charges of r²SCAN+rVV10's orbitals, which they then hold still. Their energies and forces, of which VASP can warn, aren't used.", "search": "Paths were searched with the potential PET-MAD (PET-MAD-S 1.6, learned from r²SCAN without spin), with D3(BJ) added. From 3 choices of reacting atoms it relaxed 210 poses with the bonds half made, tried to climb from 32 of them to saddles, and drove the bonds from 20 other starts, and found 25 paths, repeats included. The choices were of these sorts: at the grafted Al, with the molecule's hydrogen going straight to the Me; at the grafted Al, with the molecule's proton passed on by an NH₂ bonded to one Si; at the grafted Al, with the molecule's proton passed on by an NH₂ bonded to one Al and one Si. A second learned potential made 157 further searches for saddles and relaxed 200 poses of the adsorbed gas. 5 of the lowest paths were then tried in DFT. The record gives one that runs downhill from the gas if there is one, and otherwise the lowest, preferring those without side reactions. Each saddle has a negative curvature in DFT, and was followed down on both sides. A lower path, or another reaction altogether, may exist. Any barrier between the gas and the path's start wasn't searched for in DFT.", "clusters": "A value “on a cluster” is the slab's in HSE06-D3(BJ), plus the named method's less HSE06-D3(BJ)'s on CH23AlN8OSi3, which is cut from each structure around the reacting atoms, with H on its 10 cut bonds. A gas is its own cluster. Those runs are PySCF's, all-electron and scalar-relativistic (X2C), with density fitting and no counterpoise correction. The functionals are in x2c-TZVPPall with added diffuse functions, and the VV10 and rVV10 terms are evaluated on densities that were converged without them. Whatever the cluster leaves out, such as most of a molecule's binding by dispersion, stays the hybrid's. As a test of the cut, the change from r²SCAN+rVV10 to HSE06-D3(BJ) in the barrier differs by 0.03 eV between cluster and slab, or 2% of that value. In six other cases, ωB97M-V's values on a cluster lay a mean 0.07 eV (6%) from its values on the whole slab in our DFT code, mostly binding more, and 0.19 eV (25%) for one adsorption.", "zero_point_terms": "They are harmonic, from the vibrations of 20 atoms at and around the reacting bonds, with all the others held. Each is for r²SCAN+rVV10's own states, and needn't suit a method whose value is between others. DFT's are from central differences of 0.03 Å, which soften the turning of an X–H, so that a free H₂'s or HF's reads up to about 200i cm⁻¹. "}, "known_errors": ["This sort of step missed our check against measurements. Against 4 measured apparent activation energies, of silanes with silica's OH and of water with Al–CH₃, with zero-point terms added, r²SCAN+rVV10 was off by 0.27 eV on average (31% of their mean size), and too low in 2. On the same structures the error was 0.26 eV (30%) in HSE06-D3(BJ), 0.28 eV (33%) in rev-vdW-DF2, 0.48 eV (56%) in RPBE. Of 5 differences over 0.3 eV between those cases, r²SCAN+rVV10 had the right sign in 3, and was off by 0.45 eV (55%) on average. One reference was measured in supercritical CO₂, and one is our slope through two measured rates. No barrier of a metal precursor, or on a nitride, was checked. As a rough test of energies, one molecule's ligand exchanges in r²SCAN+rVV10 released this share of a whole cycle's measured heat, which includes the film's condensation: 72% for Al₂O₃. These checks, and any counts of repeated searches, are from calculations in our DFT code, another code. On our DFT code's structures for 81 cases, VASP's barriers and energies differed from that code's by a mean 0.016 eV in r²SCAN+rVV10 (1.4% of their mean size), by 0.009 eV or less in HSE06-D3(BJ) and RPBE (under 1%), and by 0.031 eV in rev-vdW-DF2 (3%). In the 38 quickest of 64 cases that were repeated whole, r²SCAN+rVV10's values differed by a median 0.013 eV (1%). But three of those searches ended with another path or site, and had values up to fourfold, or 1.5 eV, apart.", "In 97 random steps of this kind, searched with one potential, a second search with twice the tries found a path more than 0.1 eV lower, or one with no barrier, in 16, where barriers averaged 0.9 eV. Three slower ones hadn't ended, and neither search can find a mechanism that wasn't among its routes.", "In our DFT code, a finer k-mesh moved barriers and reaction energies by under 0.01 eV on average (under 1%), and by 0.17 eV at most.", "Energies are electronic ones, extrapolated to no smearing, with no zero-point, thermal or entropy terms and no spin–orbit coupling. They hold for this slab and coverage, and the slab's size wasn't varied for this case."], "doubts": ["Some of these results are doubtful; see the notes after them."], "reacting_bonds": {"site_and_mechanism": "at the grafted Al, with the molecule's proton passed on by an NH₂ bonded to one Al and one Si", "bonds_to_form": ["Al159–N175", "H177–N152", "H158–C160"], "bonds_to_break": ["N175–H177", "N152–H158", "Al159–C160"]}, "outcome": "Three saddles were found on the path.", "values": [{"quantity": "barrier", "definition": "The energy of saddle 1 less that of the adsorbed complex. It's the path's largest rise from a minimum to a later saddle. The path itself starts 0.27 eV above the latter, and no barrier between those two was calculated. In HSE06-D3(BJ) and RPBE, another of the path's saddles or minima gives a larger value, which is the one given.", "eV": {"r²SCAN+rVV10": 1.28, "HSE06-D3(BJ)": 1.3, "rev-vdW-DF2": 1.24, "RPBE": 1.56, "ωB97M-V on a cluster": 1.49}, "agreement": "The slab's 3 methods with dispersion span 0.06 eV, or 5% of r²SCAN+rVV10's value.", "zero_point_term_to_add_eV": {"r²SCAN+rVV10": -0.15}}, {"quantity": "saddle's energy from the gas", "definition": "The energy of saddle 1 less that of the reactants apart. It's negative where the saddle lies below the gas's level.", "eV": {"r²SCAN+rVV10": 0.72, "HSE06-D3(BJ)": 0.76, "rev-vdW-DF2": 0.75, "RPBE": 0.82, "ωB97M-V on a cluster": 0.98}, "agreement": "The slab's 3 methods with dispersion agree on the sign, and span 0.04 eV, or 6% of r²SCAN+rVV10's value. RPBE, without dispersion, has the same sign as r²SCAN+rVV10.", "zero_point_term_to_add_eV": {"r²SCAN+rVV10": -0.1}}, {"quantity": "reverse barrier", "definition": "The energy of saddle 1 less that of intermediate 3. It's the largest such rise on the way back from the path's end. In RPBE, another of the path's saddles or minima gives a larger value, which is the one given.", "eV": {"r²SCAN+rVV10": 2.04, "HSE06-D3(BJ)": 2.01, "rev-vdW-DF2": 1.98, "RPBE": 2.04, "ωB97M-V on a cluster": 2.21}, "agreement": "The slab's 3 methods with dispersion span 0.06 eV, or 3% of r²SCAN+rVV10's value.", "zero_point_term_to_add_eV": {"r²SCAN+rVV10": -0.13}}, {"quantity": "adsorption energy", "definition": "The energy of the adsorbed complex less that of the reactants apart. It's negative where the gas binds, before it reacts. Only places near the reacting sites were searched.", "eV": {"r²SCAN+rVV10": -0.56, "HSE06-D3(BJ)": -0.51, "rev-vdW-DF2": -0.5, "RPBE": -0.01, "ωB97M-V on a cluster": -0.51}, "agreement": "The slab's 3 methods with dispersion agree on the sign, and span 0.06 eV, or 11% of r²SCAN+rVV10's value.", "zero_point_term_to_add_eV": {"r²SCAN+rVV10": 0.05}}, {"quantity": "reaction energy", "definition": "The energy of the products apart less that of the reactants apart. It's negative where the step releases energy. The surface after was relaxed from this path's end, and may not be in its lowest form.", "eV": {"r²SCAN+rVV10": -1.07, "HSE06-D3(BJ)": -1.01, "rev-vdW-DF2": -1.06, "RPBE": -0.88, "ωB97M-V on a cluster": -1.0}, "agreement": "The slab's 3 methods with dispersion agree on the sign, and span 0.06 eV, or 6% of r²SCAN+rVV10's value. RPBE, without dispersion, has the same sign as r²SCAN+rVV10.", "zero_point_term_to_add_eV": {"r²SCAN+rVV10": -0.03}}, {"quantity": "reaction energy before anything leaves", "definition": "The energy of the path's end less that of the reactants apart.", "eV": {"r²SCAN+rVV10": -1.24, "HSE06-D3(BJ)": -1.18, "rev-vdW-DF2": -1.21, "RPBE": -0.81, "ωB97M-V on a cluster": -1.17}, "agreement": "The slab's 3 methods with dispersion agree on the sign, and span 0.06 eV, or 5% of r²SCAN+rVV10's value. RPBE, without dispersion, has the same sign as r²SCAN+rVV10.", "zero_point_term_to_add_eV": {"r²SCAN+rVV10": -0.01}}, {"quantity": "desorption energy of what leaves", "definition": "The energy of the products apart less that of the path's end. It includes the surface's relaxation afterwards, and no barrier to it was searched for.", "eV": {"r²SCAN+rVV10": 0.17, "HSE06-D3(BJ)": 0.17, "rev-vdW-DF2": 0.15, "RPBE": -0.07, "ωB97M-V on a cluster": 0.17}, "agreement": "The slab's 3 methods with dispersion agree on the sign, and span 0.02 eV, or 12% of r²SCAN+rVV10's value. RPBE, without dispersion, has the opposite sign to r²SCAN+rVV10.", "zero_point_term_to_add_eV": {"r²SCAN+rVV10": -0.02}}], "rate_constants": {"about": "log₁₀ of rates in s⁻¹ over one saddle at one site, by harmonic transition-state theory. Each takes its method's energies, and r²SCAN+rVV10's quantum vibrations of the atoms that the zero-point terms cover, with those under 50 cm⁻¹ raised to that. The spread is that of the methods with dispersion. It isn't the whole error, since tunnelling, other paths, anharmonic motion and the other atoms' entropy are left out. None is given where a barrier is too low for the theory, or from a molecule that the method binds by under 3kT. They haven't been checked against measurements, and aren't rates of growth or etching.", "tables": [{"of": "From the gas over saddle 1. It's for a free site and an ideal gas at 1 Torr, and holds while adsorbed molecules mostly desorb again. None is given where they would mostly fill the site.", "rates": [{"celsius": 100, "log10_per_second": {"r²SCAN+rVV10": -6.0, "HSE06-D3(BJ)": -6.6, "rev-vdW-DF2": -6.4, "RPBE": -7.4, "ωB97M-V on a cluster": -9.6}, "spread_in_decades": 3.6}, {"celsius": 200, "log10_per_second": {"r²SCAN+rVV10": -4.1, "HSE06-D3(BJ)": -4.6, "rev-vdW-DF2": -4.4, "RPBE": -5.2, "ωB97M-V on a cluster": -6.9}, "spread_in_decades": 2.8}, {"celsius": 300, "log10_per_second": {"r²SCAN+rVV10": -2.8, "HSE06-D3(BJ)": -3.2, "rev-vdW-DF2": -3.0, "RPBE": -3.7, "ωB97M-V on a cluster": -5.1}, "spread_in_decades": 2.3}, {"celsius": 400, "log10_per_second": {"r²SCAN+rVV10": -1.9, "HSE06-D3(BJ)": -2.2, "rev-vdW-DF2": -2.1, "RPBE": -2.6, "ωB97M-V on a cluster": -3.8}, "spread_in_decades": 1.9}]}, {"of": "From the adsorbed complex over saddle 1. The molecule can desorb instead, so this doesn't rank gases by how readily they react. In HSE06-D3(BJ) and RPBE another saddle or minimum gives a larger rise, so there the step is probably slower.", "rates": [{"celsius": 100, "log10_per_second": {"r²SCAN+rVV10": -2.4, "HSE06-D3(BJ)": -2.3, "rev-vdW-DF2": -1.9, "RPBE": null, "ωB97M-V on a cluster": -5.3}, "spread_in_decades": 3.4}, {"celsius": 200, "log10_per_second": {"r²SCAN+rVV10": 1.0, "HSE06-D3(BJ)": 1.0, "rev-vdW-DF2": 1.3, "RPBE": null, "ωB97M-V on a cluster": -1.3}, "spread_in_decades": 2.6}, {"celsius": 300, "log10_per_second": {"r²SCAN+rVV10": 3.1, "HSE06-D3(BJ)": 3.2, "rev-vdW-DF2": 3.4, "RPBE": null, "ωB97M-V on a cluster": 1.2}, "spread_in_decades": 2.2}, {"celsius": 400, "log10_per_second": {"r²SCAN+rVV10": 4.6, "HSE06-D3(BJ)": 4.7, "rev-vdW-DF2": 4.9, "RPBE": null, "ωB97M-V on a cluster": 3.0}, "spread_in_decades": 1.9}]}, {"of": "Backwards from intermediate 3 over saddle 1. The molecule can desorb instead, so this doesn't rank gases by how readily they react. In RPBE another saddle or minimum gives a larger rise, so there the step is probably slower.", "rates": [{"celsius": 100, "log10_per_second": {"r²SCAN+rVV10": -13.9, "HSE06-D3(BJ)": -13.5, "rev-vdW-DF2": -13.0, "RPBE": -12.3, "ωB97M-V on a cluster": -16.2}, "spread_in_decades": 3.2}, {"celsius": 200, "log10_per_second": {"r²SCAN+rVV10": -8.4, "HSE06-D3(BJ)": -8.2, "rev-vdW-DF2": null, "RPBE": -7.2, "ωB97M-V on a cluster": -10.3}}, {"celsius": 300, "log10_per_second": {"r²SCAN+rVV10": -4.9, "HSE06-D3(BJ)": -4.7, "rev-vdW-DF2": null, "RPBE": -3.9, "ωB97M-V on a cluster": -6.4}}, {"celsius": 400, "log10_per_second": {"r²SCAN+rVV10": -2.4, "HSE06-D3(BJ)": -2.2, "rev-vdW-DF2": null, "RPBE": null, "ωB97M-V on a cluster": null}}]}]}, "notes": ["Where two minima follow each other on the path, the saddle between them wasn't located. They can differ in conformation or in bonding.", "A separate search over sites and conformers found no product of this equation alone that lies more than 0.05 eV below this path's.", "HSE06-D3(BJ)'s exact exchange is on VASP's coarser grid (PRECFOCK = Fast). "], "states": {"about": "All of these are r²SCAN+rVV10's, unless a key names another method. An atom's number is its place in the cell, and a bonded neighbour is any atom within about 1.3 times the sum of the covalent radii, which at a saddle can be a mere contact. Energies count from the surface before the step, with any arriving gas far away. An imaginary wavenumber is from DFT's curvature along a direction that the optimiser's model gave, so its size is roughly a lower limit. Stiff vibrations are the harmonic ones above 1300 cm⁻¹, of the atoms around the reacting bonds alone. A slab's gap and edges are those of the whole thin slab at its k-points, surface states and underside included, so they aren't the material's own. Where a molecule has no bound empty level, its LUMO is a state of its box. The dipole is the whole cell's, and is positive where its positive end is on top. Bader's charges are from VASP's smooth valence density, in basins that critic2 found, and in tests lay up to 0.23 e from those of our DFT code (about 6% of Si's, and 10% of H's). ", "in_order": [{"state": "the surface before the step", "is": "a minimum", "lengths_Å": {"H158–C160": 2.56, "N152–H158": 1.02, "Al159–C160": 2.0}, "bonded_neighbours_Å": {"N152": "H155 1.02, H158 1.02, Si93 1.80, Al159 2.19", "H158": "N152 1.02", "Al159": "O167 1.80, N101 1.88, N152 2.19, N133 2.26, C160 2.00", "C160": "H163 1.10, H161 1.10, H162 1.10, Al159 2.00"}, "bader_charges_e": {"N152": -1.67, "H158": 0.46, "Al159": 2.42, "C160": -0.55}, "gap_eV": {"r²SCAN+rVV10": 3.82, "HSE06-D3(BJ)": 4.31}, "band_edges_from_the_vacuum_eV": {"r²SCAN+rVV10": {"highest_filled": -4.58, "lowest_empty": -0.76}, "HSE06-D3(BJ)": {"highest_filled": -5.18, "lowest_empty": -0.87}}, "dipole_e_Å": 0.47}, {"state": "the arriving gas", "is": "a molecule of N₂H₄", "lengths_Å": {"N175–H177": 1.02}, "stiff_vibrations_per_cm": [1328, 1666, 1680, 3418, 3430, 3524, 3530], "bonded_neighbours_Å": {"N175": "H178 1.01, H177 1.02, N176 1.43", "H177": "N175 1.02"}, "bader_charges_e": {"N175": -0.81, "H177": 0.4}, "homo_lumo_gap_eV": {"r²SCAN+rVV10": 5.76, "HSE06-D3(BJ)": 6.31}}, {"state": "the adsorbed complex", "is": "a minimum off the path, the lowest that was found with the gas whole, which may lie at another site", "energy_eV": -0.56, "lengths_Å": {"N175–H177": 1.02, "H178–N143": 2.3, "N175–H138": 2.35}, "bonded_neighbours_Å": {"H138": "N132 1.01", "N143": "H149 1.01, H144 1.02, Si90 1.74", "N175": "H177 1.02, H178 1.02, N176 1.44", "H177": "N175 1.02", "H178": "N175 1.02"}, "bader_charges_e": {"H138": 0.47, "N143": -1.65, "N175": -0.84, "H177": 0.4, "H178": 0.45, "sum over the atoms from the gas": 0.0}, "gap_eV": {"r²SCAN+rVV10": 3.63, "HSE06-D3(BJ)": 4.07}, "dipole_e_Å": 0.76}, {"state": "the path's start", "is": "a minimum", "energy_eV": -0.29, "lengths_Å": {"Al159–N175": 5.18, "H177–N152": 7.35, "H158–C160": 2.78, "N175–H177": 1.02, "N152–H158": 1.02, "Al159–C160": 2.03}, "other_bonds_since_the_reactants": "N142–Al159 formed, and N133–Al159 parted"}, {"state": "saddle 1", "is": "a saddle", "energy_eV": 0.72, "lengths_Å": {"Al159–N175": 5.82, "H177–N152": 7.52, "H158–C160": 1.48, "N175–H177": 1.02, "N152–H158": 1.27, "Al159–C160": 2.31}, "angles_deg": {"H177–N175–Al159": 95, "C160–Al159–N175": 101, "N175–H177–N152": 85, "H158–N152–H177": 73, "N152–H158–C160": 159, "Al159–C160–H158": 53}, "imaginary_wavenumber_per_cm": 1274, "bonded_neighbours_Å": {"N152": "H155 1.01, H158 1.27, Si93 1.74, Al159 1.93", "H158": "N152 1.27, Al159 1.85", "Al159": "O167 1.74, H158 1.85, N101 1.87, N152 1.93, N142 2.09, C160 2.31", "C160": "H163 1.09, H162 1.10, H161 1.10, Al159 2.31", "N175": "H178 1.01, H177 1.02, N176 1.44", "H177": "N175 1.02"}, "bader_charges_e": {"N152": -1.82, "H158": 0.37, "Al159": 2.46, "C160": -0.47, "N175": -0.8, "H177": 0.39}, "gap_eV": {"r²SCAN+rVV10": 3.7, "HSE06-D3(BJ)": 4.19}, "dipole_e_Å": 0.67, "other_bonds_since_the_reactants": "N142–Al159 formed, and N133–Al159 parted"}, {"state": "intermediate 1", "is": "a minimum", "energy_eV": -1.1, "lengths_Å": {"Al159–N175": 5.77, "H177–N152": 7.28, "H158–C160": 1.09, "N175–H177": 1.02, "N152–H158": 3.3, "Al159–C160": 3.72}, "other_bonds_since_the_reactants": "N142–Al159 formed, and N133–Al159 parted"}, {"state": "intermediate 2", "is": "a minimum", "energy_eV": -1.1, "lengths_Å": {"Al159–N175": 3.73, "H177–N152": 4.1, "H158–C160": 1.09, "N175–H177": 1.02, "N152–H158": 4.27, "Al159–C160": 4.69}, "bonded_neighbours_Å": {"N152": "H155 1.01, Si93 1.71, Al159 1.80", "H158": "C160 1.09", "Al159": "O167 1.74, N152 1.80, N101 1.83, N142 2.02, Si89 2.63", "C160": "H158 1.09, H161 1.09, H163 1.09, H162 1.09", "N175": "H178 1.02, H177 1.02, N176 1.44", "H177": "N175 1.02"}, "bader_charges_e": {"N152": -1.98, "H158": -0.01, "Al159": 2.43, "C160": 0.03, "N175": -0.82, "H177": 0.41}, "gap_eV": {"r²SCAN+rVV10": 3.76, "HSE06-D3(BJ)": 4.25}, "dipole_e_Å": 0.59, "other_bonds_since_the_reactants": "N142–Al159 formed, and N133–Al159 parted"}, {"state": "saddle 2", "is": "a saddle", "energy_eV": -0.85, "lengths_Å": {"Al159–N175": 3.34, "H177–N152": 3.86, "H158–C160": 1.09, "N175–H177": 1.0, "N152–H158": 4.53, "Al159–C160": 5.1}, "angles_deg": {"H177–N175–Al159": 100, "C160–Al159–N175": 44, "N175–H177–N152": 86, "H158–N152–H177": 54, "N152–H158–C160": 65, "Al159–C160–H158": 111}, "imaginary_wavenumber_per_cm": 719, "bonded_neighbours_Å": {"N152": "H155 1.01, Si93 1.71, Al159 1.80", "H158": "C160 1.09", "Al159": "O167 1.74, N152 1.80, N101 1.84, N142 2.02, Si89 2.64", "C160": "H158 1.09, H161 1.09, H163 1.09, H162 1.09", "N175": "H178 1.00, H177 1.00, N176 1.40", "H177": "N175 1.00"}, "bader_charges_e": {"N152": -1.99, "H158": 0.03, "Al159": 2.44, "C160": 0.1, "N175": -0.93, "H177": 0.44}, "gap_eV": {"r²SCAN+rVV10": 3.65, "HSE06-D3(BJ)": 4.13}, "dipole_e_Å": 0.73, "other_bonds_since_the_reactants": "N142–Al159 formed, and N133–Al159 parted"}, {"state": "intermediate 3", "is": "a minimum", "energy_eV": -1.32, "lengths_Å": {"Al159–N175": 2.11, "H177–N152": 2.64, "H158–C160": 1.09, "N175–H177": 1.02, "N152–H158": 5.38, "Al159–C160": 5.62}, "bonded_neighbours_Å": {"N152": "H155 1.01, Si93 1.70, Al159 1.85", "H158": "C160 1.09", "Al159": "O167 1.76, N152 1.85, N101 1.89, N175 2.11, N142 2.17", "C160": "H161 1.09, H162 1.09, H163 1.09, H158 1.09", "N175": "H177 1.02, H178 1.03, N176 1.44, Al159 2.11", "H177": "N175 1.02"}, "bader_charges_e": {"N152": -1.94, "H158": 0.01, "Al159": 2.46, "C160": 0.0, "N175": -0.98, "H177": 0.42}, "gap_eV": {"r²SCAN+rVV10": 3.48, "HSE06-D3(BJ)": 3.91}, "dipole_e_Å": 0.86, "other_bonds_since_the_reactants": "N142–Al159 formed, and N133–Al159 parted"}, {"state": "intermediate 4", "is": "a minimum", "energy_eV": -1.13, "lengths_Å": {"Al159–N175": 1.99, "H177–N152": 2.96, "H158–C160": 1.09, "N175–H177": 1.04, "N152–H158": 3.51, "Al159–C160": 4.86}}, {"state": "saddle 3", "is": "a saddle", "energy_eV": -0.09, "lengths_Å": {"Al159–N175": 1.96, "H177–N152": 1.39, "H158–C160": 1.09, "N175–H177": 1.28, "N152–H158": 3.64, "Al159–C160": 5.43}, "angles_deg": {"H177–N175–Al159": 74, "C160–Al159–N175": 22, "N175–H177–N152": 132, "H158–N152–H177": 32, "N152–H158–C160": 171, "Al159–C160–H158": 27}, "imaginary_wavenumber_per_cm": 1302, "bonded_neighbours_Å": {"N152": "H155 1.02, Si93 1.75, Al159 2.04", "H158": "C160 1.09", "Al159": "O167 1.79, N101 1.85, N175 1.96, N152 2.04, N133 2.25, H177 2.02", "C160": "H162 1.09, H161 1.09, H158 1.09, H163 1.09", "N175": "H178 1.02, H177 1.28, N176 1.45, Al159 1.96", "H177": "N175 1.28, Al159 2.02"}, "bader_charges_e": {"N152": -1.79, "H158": 0.01, "Al159": 2.45, "C160": -0.03, "N175": -1.03, "H177": 0.47}, "gap_eV": {"r²SCAN+rVV10": 3.58, "HSE06-D3(BJ)": 4.09}, "dipole_e_Å": 0.62}, {"state": "the path's end", "is": "a minimum", "energy_eV": -1.24, "lengths_Å": {"Al159–N175": 1.87, "H177–N152": 1.02, "H158–C160": 1.09, "N175–H177": 2.66, "N152–H158": 4.22, "Al159–C160": 5.55}, "bonded_neighbours_Å": {"N152": "H155 1.02, H177 1.02, Si93 1.81, Al159 2.23", "H158": "C160 1.09", "Al159": "O167 1.80, N175 1.87, N101 1.87, N133 2.13, N152 2.23", "C160": "H163 1.09, H162 1.09, H158 1.09, H161 1.09", "N175": "H178 1.02, N176 1.44, Al159 1.87", "H177": "N152 1.02"}, "bader_charges_e": {"N152": -1.64, "H158": -0.04, "Al159": 2.46, "C160": 0.17, "N175": -1.09, "H177": 0.43}, "gap_eV": {"r²SCAN+rVV10": 3.66, "HSE06-D3(BJ)": 4.11}, "dipole_e_Å": 0.71}, {"state": "the surface after the step", "is": "a minimum", "lengths_Å": {"Al159–N175": 1.87, "H177–N152": 1.02, "N175–H177": 2.68}, "bonded_neighbours_Å": {"N152": "H155 1.02, H177 1.02, Si93 1.81, Al159 2.23", "Al159": "O167 1.80, N175 1.87, N101 1.87, N133 2.12, N152 2.23", "N175": "H178 1.02, N176 1.44, Al159 1.87", "H177": "N152 1.02"}, "bader_charges_e": {"N152": -1.64, "Al159": 2.46, "N175": -1.09, "H177": 0.43}, "gap_eV": {"r²SCAN+rVV10": 3.67, "HSE06-D3(BJ)": 4.15}, "band_edges_from_the_vacuum_eV": {"r²SCAN+rVV10": {"highest_filled": -4.27, "lowest_empty": -0.59}, "HSE06-D3(BJ)": {"highest_filled": -4.86, "lowest_empty": -0.71}}, "dipole_e_Å": 0.73}, {"state": "the leaving gas", "is": "a molecule of CH₄", "lengths_Å": {"H158–C160": 1.09}, "bonded_neighbours_Å": {"H158": "C160 1.09", "C160": "H162 1.09, H163 1.09, H161 1.09, H158 1.09"}, "bader_charges_e": {"H158": -0.04, "C160": 0.08}, "homo_lumo_gap_eV": {"r²SCAN+rVV10": 9.69, "HSE06-D3(BJ)": 10.15}}]}, "structures": {"about": "Positions in Å of the reacting groups and the atoms that hold them, with the vacuum along +z. The slab is periodic in its plane, so two bonded atoms may be printed a cell apart. The minima and saddles are r²SCAN+rVV10's.", "the path's start": "Si89 3.89 11.57 12.96; Si93 7.76 8.90 12.95; N101 4.72 10.10 13.02; N133 1.78 9.03 14.54; N142 4.42 12.17 14.52; N152 6.70 8.82 14.38; H155 6.14 7.97 14.25; H158 7.29 8.63 15.19; Al159 5.40 10.26 14.82; C160 6.62 11.15 16.17; H161 7.62 10.72 16.32; H162 6.11 11.03 17.14; H163 6.77 12.23 16.06; O167 4.28 9.28 15.80; N175 1.23 12.11 17.28; N176 2.37 11.56 16.60; H177 0.88 11.47 18.00; H178 1.53 12.96 17.74; H179 2.03 10.86 15.94; H180 2.99 11.06 17.24", "saddle 1": "Si89 3.87 11.54 12.94; Si93 7.76 8.95 13.01; N101 4.64 10.05 12.98; N133 1.74 8.97 14.52; N142 4.54 12.05 14.52; N152 6.84 9.03 14.48; H155 6.86 8.18 15.03; H158 7.02 9.98 15.30; Al159 5.26 10.10 14.74; C160 6.69 11.04 16.29; H161 7.61 10.75 16.82; H162 5.90 10.96 17.03; H163 6.81 12.10 16.03; O167 4.22 9.25 15.85; N175 0.16 10.68 17.48; N176 1.35 11.03 16.75; H177 0.34 9.94 18.16; H178 -0.13 11.50 18.00; H179 1.44 10.34 16.00; H180 2.18 10.95 17.33", "saddle 2": "Si89 3.89 11.52 12.94; Si93 7.73 9.00 13.04; N101 4.52 9.97 12.94; N133 1.76 9.00 14.54; N142 4.77 11.95 14.46; N152 6.77 9.11 14.45; H155 7.26 8.74 15.26; H158 10.44 11.06 16.25; Al159 5.21 9.99 14.64; C160 9.69 10.74 16.97; H161 10.10 9.97 17.62; H162 8.83 10.35 16.42; H163 9.37 11.59 17.58; O167 4.30 9.57 16.07; N175 6.32 11.92 17.14; N176 4.97 12.19 17.39; H177 6.83 11.24 17.67; H178 6.76 12.43 16.40; H179 4.84 12.55 18.33; H180 4.42 11.34 17.25", "saddle 3": "Si89 3.93 11.62 12.99; Si93 7.65 8.97 13.05; N101 4.53 10.04 12.96; N133 2.28 9.09 14.44; N142 4.35 12.62 14.33; N152 6.57 8.93 14.42; H155 6.95 8.23 15.06; H158 7.34 11.47 16.90; Al159 4.53 8.96 14.46; C160 7.45 12.31 17.58; H161 8.51 12.50 17.76; H162 6.95 12.08 18.53; H163 6.99 13.20 17.14; O167 4.25 7.32 15.14; N175 5.09 9.92 16.08; N176 4.46 10.88 16.96; H177 6.11 9.89 15.30; H178 5.39 9.18 16.70; H179 3.54 11.09 16.59; H180 5.00 11.74 16.93", "the path's end": "Si89 3.93 11.62 12.99; Si93 7.69 8.96 13.00; N101 4.54 10.03 12.97; N133 2.27 9.05 14.42; N142 4.36 12.60 14.35; N152 6.62 9.09 14.45; H155 7.02 8.53 15.21; H158 6.39 12.69 16.64; Al159 4.39 9.07 14.57; C160 6.22 13.68 17.05; H161 7.14 14.05 17.50; H162 5.44 13.64 17.81; H163 5.91 14.35 16.25; O167 4.40 7.36 15.13; N175 4.38 10.17 16.07; N176 3.16 10.43 16.80; H177 6.68 10.06 14.75; H178 5.19 10.29 16.67; H179 3.12 11.41 17.07; H180 3.12 9.89 17.66"}, "notes_on_the_results": {"doubts": ["Another proposed path, which might be lower, came to nothing in DFT. Its hardest step came after the ligand was freed."]}, "run_times": ["search for the lowest product with the learned potential PET-MAD and D3(BJ), 2 runs (179 to 180 atoms): 862 to 1,093 s each on 16 vCPUs (AMD EPYC).", "first guesses at the step's saddles with the learned potential PET-MAD and D3(BJ), 2 runs (179 to 180 atoms): 775 to 849 s each on 16 vCPUs (AMD EPYC).", "relaxations with a learned potential, and not DFT, 3 runs (174 to 180 atoms): 33 to 59 s each on one shared H100.", "checks of the proposed structures with the learned potential PET-MAD and D3(BJ), 3 runs (179 to 180 atoms): 71 to 502 s each on 8 vCPUs (AMD EPYC).", "search for the step's paths with the learned potential PET-MAD and D3(BJ) (180 atoms): 14,189 s on 16 vCPUs (AMD EPYC).", "searches for saddles and their ends with a learned potential, and not DFT, 3 runs (180 atoms): 40 to 512 s each on one shared H100.", "single points of a molecule or a capped cluster in HSE06-D3(BJ), ωB97M-V, r²SCAN+rVV10, in a triple-zeta basis, in PySCF, 9 runs (31 to 37 atoms): 242 to 443 s each on 16 vCPUs (AMD EPYC, Intel Xeon).", "single points of a molecule or a capped cluster in HSE06-D3(BJ), ωB97M-V, r²SCAN+rVV10, in a triple-zeta basis, in PySCF, 2 runs (5 to 6 atoms): 8 to 22 s each on 8 vCPUs (AMD EPYC, Intel Xeon)."]}